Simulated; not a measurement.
{"formula": "ThRu4P12", "space_group": "Im-3", "property": "spin–orbit splittings at the band edges", "method": {"name": "r²SCAN with spin–orbit coupling", "program": "dft", "known_error": "In our tests on 11 semiconductors with no atom heavier than tellurium, r²SCAN's split-off energies were typically 5% under the measured ones (in Carrier and Wei, arXiv:cond-mat/0403409), while its gaps are usually too narrow, and its spin splittings have had only one test against measurement (Sakano et al., arXiv:1205.3005)."}, "notes": ["The bands, and so the gap, were made self-consistent with spin–orbit coupling, with no atom moved.", "The crystal has an inversion, which with time reversal keeps every level twofold, so no band's spins are split."], "caution": "The crystal's structure or ground state is in some doubt; see the notes after the results.", "values": {"r²SCAN_gap_without_the_coupling_eV": 0.22, "r²SCAN_gap_with_the_coupling_eV": 0.2, "valence_top_at": "Γ", "conduction_bottom_at": "N", "valence_spin_splitting_meV": 0, "valence_spin_splitting_coefficient_α_eV_Å": 0, "conduction_spin_splitting_meV": 0, "conduction_spin_splitting_coefficient_α_eV_Å": 0}, "structure": {"cell": {"a": 8.074}, "sites": [["Th", "2a", 0, 0, 0], ["Ru", "8c", 0.25, 0.25, 0.25], ["P", "24g", 0, 0.144, 0.3557]], "relaxed_in": "r²SCAN", "starting_structure": "a calculated one from the Materials Project"}, "ground_state": {"method": "r²SCAN", "program": "dft", "energy_above_hull_meV_per_atom": 0, "magnetic_order": "none"}, "notes_on_the_results": {"notes": ["Without the coupling, neither edge is a threefold level that lies clear of the other bands, so no split-off energy is given.", "The remaining notes are on the crystal's structure and ground state.", "In r²SCAN, a gap as narrow as this crystal's is often half the real one, or less."]}, "run_times": {"this_property": ["r²SCAN+SOC single point with band energies (17 atoms, 4×4×4 k-mesh, with a search for the band edges over many further k-points): 10 s on 16 vCPUs (AMD EPYC)."]}}